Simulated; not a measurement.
{"property": "capture of carriers at a defect's level", "host": "silicon", "formula": "Si", "space_group": "Fd-3m", "defect": "Al on a site of Si next to an interstitial O", "symbol": "Al_Si–O_i", "level": "(0/-1)", "series": ["Capture at the levels of Al_Si–O_i in silicon", "Capture at the (0/-1) level of Al_Si in silicon, alone and with a neighbouring defect", "Capture at the (0/-1) level of O_i in silicon, alone and with a neighbouring defect"], "method": "Every value is calculated by DFT, and not measured, in our plane-wave PAW DFT code. Each is under its method's name: the screened hybrid HSE06; DD-r²SCAN, which is r²SCAN with a share of 1/ε∞ = 0.089 of unscreened exact exchange; the middle-range hybrid HISS; or plain r²SCAN, whose gap is too narrow. The cell has 216 sites, on r²SCAN's lattice, with a shifted 2×2×2 k-mesh and smooth cutoffs centred on 510 eV (HSE06 and HISS) and 540 eV (DD-r²SCAN and r²SCAN). Each charge's start came from a search of many sites, shapes and spins in r²SCAN and HSE06, on an earlier build. HSE06 relaxed those starts. To find two states that a downhill path joins, one charge's structure is then given the other charge and relaxed. Each method relaxed both states at those spins, and followed each along the line through the minima, with closed shells kept unpolarised. Lower electronic states were searched for at both minima's structures, and not at the other points. The points take a looser SCF tolerance than the default, which moved a test's energy by under 0.2 meV. Where the carrier leaves its orbital on the defect, the difference of the two curves is extended as a straight line. Levels have Kumagai and Oba's correction (Phys. Rev. B 89, 195205), and count from that method's own band edges. Cross-sections follow Alkauskas, Yan and Van de Walle (Phys. Rev. B 90, 075202), on each method's anharmonic curves. All take HSE06's electron–phonon coupling with the bands within 26 meV of the edge, uncorrected for the cell's charge, and a point charge's Sommerfeld factor at HSE06's harmonic mean mass. That analysis is by our own code. There is no spin–orbit coupling, dispersion term, vibrational entropy or narrowing of the gap by vibrations.", "lab_check": {"result": "This kind missed most of the marks that were set before it was compared with measurements. Only its levels passed. The figures are HSE06's, mostly for Si, Ge and GaN, and no gate oxide or silicon nitride was checked.", "levels": "Passed in HSE06 and DD-r²SCAN, and missed in the other two. 55 of 57 were found, and missed by 0.13 eV on average (10% of the gap), and by up to 0.67. DD-r²SCAN's missed by 0.13, HISS's by 0.18 and r²SCAN's by 0.28. Differences within a host missed by 0.14 eV, which is 90% of their mean size, though those over 0.2 eV had the right sign in 93% of pairs. The only three in oxides (Ga₂O₃ and ZnO) were all about 0.4 eV too shallow (34 to 71% of their depth). HSE06's gaps of GaN and AlN are 8% too narrow, and the other hybrids' 5 to 16% too wide. Oxides' gaps may be further off.", "relaxation_energies": "Missed. 20 were too large by 0.17 eV on average (53% of the measured mean), as an offset and not a factor, and the other hybrids' were larger still. In GaN about 0.07 eV of that comes from how the measured ones are defined. Changes within a host were good to 28%, and those over 0.1 eV had the right sign in 96% of pairs. Ten phonon energies were 37% too low, largely as they leave out the ions beyond the cell.", "light": "Missed. All 16 energies were too low, by 0.45 eV on average (17%; DD-r²SCAN's missed by 12% and HISS's by 11%) and by up to 1.3 in ZnO, though changes over 0.2 eV within a host all had the right sign. Ten widths in GaN were within 11% on average, but their order was unreliable.", "cross_sections": "Missed badly. 30 of 44 got a value. The 16 that release under three times their relaxation energy were off by a median factor of 10, and by up to 10⁵. The other 14 were off by a median factor of about 6,000, and by up to 10¹⁰ or more, nearly all too low, as were all 7 at attractive centres.", "barriers": "Missed. The cross-sections' own had a value for only 11, which missed by 0.02 eV on average, or as much as their size. Of the 16 classical barriers on the curves, 8 were under 0.1 eV, and the rest were 0.12 to 2.3 eV. So a high barrier or a small cross-section here doesn't show that the real capture is slow."}, "known_error": "A random sample, of 69 levels of 25 defects, was repeated in HSE06 in a cell about twice as large, at one k-point. In gaps over 2 eV the levels moved by 0.3% of the gap on average, the relaxation energies by 1.5% of their mean and the barriers by 5% of theirs. In narrower gaps those were 1.3%, 7% and 27%, the last mostly in a few cases. Cross-sections typically moved under twofold, but at worst by over 10⁵ (in Ge). By the later, fuller set of those repeats, about one in nine distances between the minima, and one in seven Huang–Rhys factors, moved by 10% or more. Searching 26 crossings in all coordinates changed their barriers by about 20% of their mean, and lowered 5 by over 0.1 eV. In a small cell, VASP's HSE06 repeated 172 sums of the two relaxation energies to 0.3% of their mean in the wider gaps, and to 0.5% in the narrower. In one more it ended in another electronic state, and was 55% higher. A barrier that rests on an extended curve is rough. Searching 61 defects again, with three times the random moves, found a lower state at 7 of their 183 stable charges (4%).", "definitions": "Q is the mass-weighted distance along the straight line from the higher charge's minimum (x = 0) to the lower's (x = 1). A charge's relaxation energy is its energy at the other's structure above its own minimum. Its phonon energy is from the cell's curvature along Q about that minimum, and its Huang–Rhys factor counts the phonons in its relaxation. A barrier on the curves is the least classical energy at which the two states meet, with the carrier at its band's edge. Tunnelling or a crossing off the line can make a real activation energy far lower, and a repulsive centre's field adds to it. Marcus's is (released − λ)²/4λ, for the mean relaxation energy λ, where the two are within twofold. A capture is inverted if it releases more than the final charge's relaxation energy. Light's energies are vertical ones, between the level and that band's edge. They're given where they lie in the gap and both charges keep the carrier on the defect, and don't show that it glows. A width is at half height, for a Gaussian. It takes one vibration along the line for all those in the cell, and so is narrower than they would give wherever soft and stiff ones both take part. A cross-section is for direct capture by many phonons alone, into one final structure, and is the coefficient over √(3kT/m), with the density-of-states mass. It leaves out capture through excited or hydrogen-like states, other vibrations, Auger capture and light, so a real one can be far larger. The carrier is taken to be in its band, though many oxides trap holes by themselves. A host's atom between the sites, with an empty site beside it, has sometimes just swung aside by about 1 Å, with its bonds whole. A small v is a vacancy.", "notes_with_values_in_HSE06_unless_they_name_another_method": ["Some of these results are doubtful; see the notes after them."], "band_gap_eV": {"HSE06": 1.14, "DD-r²SCAN": 1.15, "HISS": 1.42, "r²SCAN": 0.77}, "level_above_valence_band_eV": {"HSE06": 0.2, "DD-r²SCAN": 0.2, "HISS": 0.34, "r²SCAN": 0.05}, "distance_between_the_minima_u½Å": {"HSE06": 1.74, "DD-r²SCAN": 1.47, "HISS": 1.9, "r²SCAN": 0.95}, "longest_move_of_an_atom_Å": {"HSE06": 0.23, "DD-r²SCAN": 0.14, "HISS": 0.26, "r²SCAN": 0.07}, "states": [{"charge": 0, "net_spin_μB": 1, "structure_in_HSE06": "One O lies between the sites, with 1 Si at 1.61 Å and 1 Al at 1.69 Å. One Al lies 0.44 Å from a 4-fold site of Si, with 1 O at 1.69 Å and 3 Si at 2.39 to 2.58 Å. Those two atoms are 1.69 Å apart.", "relaxation_is_a_rough_one_from_an_extended_curve_in": "HSE06, DD-r²SCAN and HISS", "relaxation_energy_eV": {"HSE06": 0.18, "DD-r²SCAN": 0.15, "HISS": 0.25}, "phonon_energy_meV": {"HSE06": 22, "DD-r²SCAN": 23, "HISS": 25}, "Huang_Rhys_factor": {"HSE06": 8.3, "DD-r²SCAN": 6.6, "HISS": 10.0}}, {"charge": -1, "net_spin_μB": 0, "structure_in_HSE06": "One O lies between the sites, with 1 Si at 1.59 Å and 1 Al at 1.69 Å. One Al lies 0.43 Å from a 4-fold site of Si, with 1 O at 1.69 Å and 3 Si at 2.39 to 2.40 Å. Those two atoms are 1.69 Å apart.", "relaxation_energy_eV": {"HSE06": 0.26, "DD-r²SCAN": 0.23, "HISS": 0.36, "r²SCAN": 0.1}, "phonon_energy_meV": {"HSE06": 29, "DD-r²SCAN": 32, "HISS": 32}, "Huang_Rhys_factor": {"HSE06": 9.0, "DD-r²SCAN": 7.3, "HISS": 11.0}}], "electron_capture": {"reaction": "Al_Si–O_i(0) + e⁻ → Al_Si–O_i(-1)", "centre": "neutral", "energy_released_eV": {"HSE06": 0.94, "DD-r²SCAN": 0.95, "HISS": 1.08, "r²SCAN": 0.73}, "barrier_rests_on_an_extended_curve_in": "HSE06, DD-r²SCAN and HISS", "barrier_on_the_curves_eV": {"HSE06": 0.45, "DD-r²SCAN": 0.42, "HISS": 0.42}, "Marcus's_barrier_eV": {"HSE06": 0.59, "DD-r²SCAN": 0.75, "HISS": 0.49}, "emitted_light_eV": {"HSE06": 0.68, "DD-r²SCAN": 0.72, "HISS": 0.72, "r²SCAN": 0.63}, "its_width_at_0_K_eV": {"HSE06": 0.2, "DD-r²SCAN": 0.21, "HISS": 0.24}, "doubts_on_the_cross_section": "In HSE06 the capture releases over three times its relaxation energy, where one vibration gives far too little, and other routes usually take over.", "direct_multiphonon_cross_section_at_300_K_cm²": {"HSE06": 4.8e-20, "DD-r²SCAN": 6.1e-20, "HISS": 1.1e-19}, "its_range_among_the_hybrids_in_decades": 0.4, "in_HSE06": {"coupling_eV_per_u½Å": 0.027, "coupling_taken_at": "Al_Si–O_i(0)", "Sommerfeld_factor_at_300_K": 1.0, "coefficient_at_300_K_cm³_per_s": 9.9e-13, "cross_section_cm²": {"150 K": 4.5e-22, "450 K": 8.6e-19}, "its_activation_energy_near_300_K_eV": 0.19}}, "hole_capture": {"reaction": "Al_Si–O_i(-1) + h⁺ → Al_Si–O_i(0)", "centre": "attractive", "energy_released_eV": {"HSE06": 0.2, "DD-r²SCAN": 0.2, "HISS": 0.34, "r²SCAN": 0.05}, "barrier_rests_on_an_extended_curve_in": "HSE06, DD-r²SCAN and HISS", "barrier_on_the_curves_eV": {"HSE06": 0.0, "DD-r²SCAN": 0.0, "HISS": 0.01}, "Marcus's_barrier_eV": {"HSE06": 0.0, "DD-r²SCAN": 0.0, "HISS": 0.0}, "absorbed_light_that_frees_the_carrier_eV": {"HSE06": 0.46, "DD-r²SCAN": 0.43, "HISS": 0.7, "r²SCAN": 0.15}, "doubts_on_the_cross_section": "A value over 7.5e-14 cm² passes what s-wave scattering allows at 300 K, so it only shows that the capture is very fast.", "direct_multiphonon_cross_section_at_300_K_cm²": {"HSE06": 7.8e-13, "DD-r²SCAN": 6.1e-13, "HISS": 6.7e-13}, "its_range_among_the_hybrids_in_decades": 0.1, "in_HSE06": {"coupling_eV_per_u½Å": 0.056, "coupling_taken_at": "Al_Si–O_i(0)", "Sommerfeld_factor_at_300_K": 6.9, "coefficient_at_300_K_cm³_per_s": 1.2e-05, "cross_section_cm²": {"150 K": 1.9e-12, "450 K": 4.4e-13}, "its_activation_energy_near_300_K_eV": -0.04}}, "agreement_between_methods": {"the_level_lies": {"in the gap's lower half": "HSE06, DD-r²SCAN, HISS and r²SCAN"}, "the_lower_barrier_on_the_curves_is": {"the hole's": "HSE06, DD-r²SCAN and HISS"}, "the_electron's_capture_is": {"inverted": "HSE06, DD-r²SCAN and HISS"}, "the_hole's_capture_is": {"inverted": "HSE06, DD-r²SCAN and HISS"}, "range_of_λ_among_the_hybrids_as_percent_of_its_mean": 47}, "atoms_in_HSE06": {"orbital_that_takes_the_carrier": "By Löwdin's projections at x = 0.5 and one k-point, which can make like atoms differ, it has 26% on Si4 (mostly p) and 12% on Al1 (mostly p), and 14% on the half of the atoms that is furthest from the defect.", "bonds_and_near_distances_that_change_most_Å_from_0_to_-1": ["Si4–Al1 2.576 → 2.395", "Si8–Si10 2.360 → 2.320", "Si1–O1 1.610 → 1.585", "Si8–Si4 2.321 → 2.301", "Si10–Si11 2.350 → 2.331", "Si9–Si7 2.367 → 2.349"], "columns": "atom | place at x = 0, in Å from the defect's middle | move to x = 1, in Å | moments at x = 0 and 1, in μB", "nearest_atoms": ["Al1 | 0.34 -0.34 0.70 | 0.03 -0.04 -0.08 | 0.13 0.00", "O1 | -0.34 0.34 -0.70 | -0.21 0.01 0.09 | 0.04 0.00", "Si1 | -1.41 1.41 -1.25 | -0.07 0.05 0.01 | 0.01 0.00", "Si2 | -1.30 -1.62 1.87 | 0.03 0.04 0.01 | 0.03 0.00", "Si3 | 1.62 1.30 1.87 | -0.06 -0.01 -0.02 | 0.03 0.00", "Si4 | 1.66 -1.66 -1.07 | -0.02 0.03 0.10 | 0.30 0.00", "Si5 | 0.07 2.74 -2.44 | 0.00 -0.01 0.02 | 0.00 0.00", "Si6 | -2.74 -0.07 -2.44 | -0.01 0.02 -0.02 | 0.00 0.00", "Si7 | 2.84 -0.08 -2.33 | 0.00 -0.05 0.02 | 0.02 0.00", "Si8 | 2.90 -2.90 0.46 | 0.04 -0.04 -0.05 | 0.06 0.00", "Si9 | 4.20 -1.46 -3.69 | 0.00 0.00 0.00 | 0.02 0.00", "Si10 | 4.23 -4.23 -0.96 | 0.04 -0.04 0.00 | 0.05 0.00", "Si11 | 5.58 -5.58 0.41 | 0.03 -0.03 -0.01 | 0.02 0.00"]}, "curves_in_HSE06": {"columns": "x | Q in u½Å | the cell's energy in eV above its own minimum, of Al_Si–O_i(0) | of Al_Si–O_i(-1). Brackets mark a point that the curve leaves out, as one charge's electrons are changing their state there or before it, and a dash one that wasn't obtained.", "points": ["-3.47 | -6.04 | 2.564 | –", "-2.55 | -4.43 | 1.391 | (2.538)", "-1.73 | -3.01 | 0.622 | (1.617)", "-0.92 | -1.60 | 0.163 | 0.859", "0.00 | 0.00 | 0.000 | 0.258", "0.25 | 0.44 | 0.011 | 0.150", "0.50 | 0.87 | 0.041 | 0.069", "0.75 | 1.31 | (0.088) | 0.018", "1.00 | 1.74 | (0.130) | 0.000", "1.70 | 2.97 | (0.322) | 0.167", "2.31 | 4.02 | – | 0.636", "2.88 | 5.01 | – | 1.430", "3.44 | 5.99 | – | 2.627"]}, "host_crystal": {"primitive_cell_Å": ["0.0000 2.7221 -2.7221", "-2.7221 -2.7221 0.0000", "0.0000 2.7221 2.7221"], "supercell_matrix": [[-3, -6, -3], [-3, 0, 3], [-3, 0, -3]], "nearest_image_Å": 16.3, "means_over_directions_in_HSE06": {"optical_permittivity": 11.22, "static_permittivity": 11.2}, "masses_of_one_band_and_valley_in_HSE06": {"electron": {"density_of_states": 0.32, "harmonic_mean": 0.26}, "hole": {"density_of_states": 0.57, "harmonic_mean": 0.22}}}, "notes_on_the_results": {"notes_with_values_in_HSE06_unless_they_name_another_method": ["Al_Si–O_i(0) is never the lowest charge (a negative U), by at least 0.05 eV: +1 and -1 are equal at 0.25 eV from the valence band's edge.", "In r²SCAN the two states didn't keep one localised orbital and their own minima along the line, so there are no curves."]}, "run_times": ["HSE06 relaxation and search for lower electronic states in our DFT code, 3 runs (217 atoms): 46 to 69 s each on one H100.", "HSE06 in our DFT code: both charges' relaxations, the points of both curves, and the searches for lower electronic states (217 atoms): 513 s on one H100.", "HSE06 relaxation of the perfect supercell, and band edges in the primitive cell, in our DFT code (216 atoms): 22 s on one H200.", "HSE06 electron–phonon couplings with the band edges in our DFT code (217 atoms): 603 s on one H100.", "DD-r²SCAN in our DFT code: both charges' relaxations, the points of both curves, and the searches for lower electronic states (217 atoms): 828 s on one H100.", "DD-r²SCAN relaxation of the perfect supercell, and band edges in the primitive cell, in our DFT code (216 atoms): 25 s on one H200.", "HISS in our DFT code: both charges' relaxations, the points of both curves, and the searches for lower electronic states (217 atoms): 565 s on one H100.", "HISS relaxation of the perfect supercell, and band edges in the primitive cell, in our DFT code (216 atoms): 36 s on one H200.", "r²SCAN in our DFT code: both charges' relaxations, the points of both curves, and the searches for lower electronic states (217 atoms): 4,411 s on 32 vCPUs (AMD EPYC 9755).", "r²SCAN relaxation of the perfect supercell, and band edges in the primitive cell, in our DFT code (216 atoms): 52 s on 32 vCPUs (AMD EPYC)."]}